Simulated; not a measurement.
{"material": "amorphous Sn₆₇In₂₂Ga₁₁ oxide", "family": "amorphous oxide semiconductors", "design": {"base": "Sn", "second": "In", "second_percent": 22, "third": "Ga", "third_percent": 11, "fourth": null, "fourth_percent": 0}, "nominal_atomic_percent": {"Ga": 3.88, "In": 7.76, "O": 64.73, "Sn": 23.63}, "method": "The learned potential PET-MAD-S 1.6 cooled 6 melts of about 102 atoms (starting temperature 3400 to 3700 K) at 74 to 82 K/ps, with its pressure corrected to DFT's, to 45% of their starting temperature, and then to 300 K in a few ps. r²SCAN+rVV10 then relaxed each glass's atoms and volume at 0 K. Springs kept the hot anions from pairing. So fast a quench leaves more disorder than a real glass has, and the composition may really crystallise or unmix. VASP then calculated the cells in r²SCAN+rVV10 at one k-point, without spin. A cell counts as relaxed if no force is over 0.15 eV/Å. A learned potential proposes how the ions follow a strain or a field, and directions in which it slides are pinned. That can leave one cell's modulus a fifth too high. The moduli are Voigt's averages, an upper bound. Neighbours are counted within 1.32 times the cation's usual distance to its three nearest anions, and their means are over the cations. The mean bond length averages each kind of bond's median. The formation energy is from the elements' crystals and molecules, whose runs had their own cutoff and k-meshes, with no correction. The electrons' responses are plain r²SCAN's. ε∞ is from our DFT code, by perturbation theory on a 3×3×3 mesh, with the cells as VASP had relaxed them. The ions' part of κ is VASP's, with Born charges from a finite field at one k-point. The spectrum is VASP's, of independent electrons on a 3×3×3 mesh, with the empty bands raised by HSE06's shift. Tauc's line is fitted where α is 30,000 to 200,000 per cm, and no gap is given where it ends well below the cells' lowest transitions. The index is at 633 nm, from our DFT code's ε∞, with that spectrum's dispersion.", "check_against_measurements": {"summary": "Against measurements on dense films and bulk glasses of oxides and oxynitrides, this method's mean error, and its root-mean-square error in a change, were: density 1% low and 5% (45 cases); Young's modulus 18% low and 21% (29 cases); index 1% high and 3% (34 cases); dielectric constant κ 3% low and 37% (76 cases); Tauc gap 13% low and 23% (31 cases, and 1 with no value). Over amorphous materials of all sorts, they were 1% high and 2% for 50 bond lengths, and 1% high and 13% for 53 coordination numbers. No formation energy or thermal conductivity was compared. Those cases had ε∞ from VASP's finite field at one k-point, so the index and κ with our DFT code's ε∞ haven't been compared with measurements.", "properties": {"density": {"bar": "met", "least_change_taken_as_resolved": "12%"}, "Young's modulus": {"bar": "missed, with an error in a change of 21% (23% among films), against a bar of 11% and 64% for predicting no change", "least_change_taken_as_resolved": "26%"}, "refractive index": {"bar": "missed, with an error in a change of 4.1% among films, against a bar of 3.5% and 19% for predicting no change", "least_change_taken_as_resolved": "7%"}, "dielectric constant κ": {"bar": "missed, with an error in a change of 37% (45% among films), against a bar of 15% and 90% for predicting no change", "least_change_taken_as_resolved": "57%"}, "mean bond length": {"bar": "missed, with an error in a change of 2.7% among films, against a bar of 2% and 22% for predicting no change", "least_change_taken_as_resolved": "4%"}, "mean coordination number": {"bar": "missed, with an error in a change of 13% (15% among films), against a bar of 10% and 69% for predicting no change", "least_change_taken_as_resolved": "17%"}}}, "density_g_per_cm3": {"mean": 6.609, "standard_error": 0.036, "cells": 5}, "youngs_modulus_gpa": {"mean": 118.026, "standard_error": 5.539, "cells": 4}, "refractive_index": {"mean": 2.147, "standard_error": 0.008, "cells": 3}, "static_dielectric_constant": {"mean": 15.823, "standard_error": 0.588, "cells": 3}, "mean_coordination": {"mean": 5.794, "standard_error": 0.03, "cells": 5}, "mean_bond_length_angstrom": {"mean": 2.078, "standard_error": 0.002, "cells": 5}, "formation_energy_ev_per_atom": {"mean": -1.778, "standard_error": 0.005, "cells": 5}, "reuss_lower_bound_on_youngs_modulus_gpa": 95.907, "neighbours": {"Ga": {"O": {"number": 4.8, "median_distance_angstrom": 1.919}}, "In": {"O": {"number": 5.95, "median_distance_angstrom": 2.171}}, "O": {"Ga": {"number": 0.291, "median_distance_angstrom": 1.919}, "In": {"number": 0.721, "median_distance_angstrom": 2.171}, "Sn": {"number": 2.148, "median_distance_angstrom": 2.068}}, "Sn": {"O": {"number": 5.908, "median_distance_angstrom": 2.068}}}, "notes_on_the_results": {"remarks": ["Cell 3 gave no elastic constants. They came out unstable, which this method's noise can cause.", "Cell 4 gave no relaxation. The relaxation stalled.", "HSE06's highest filled and lowest empty levels at Γ, which may be a defect's, lie 2.37, 2.12, 2.25 eV apart in the cells. It puts the six levels on each side of the gap 1.12 eV further apart, on average, than r²SCAN does.", "No Tauc gap is given, since the fitted line ends below the cells' lowest transitions.", "The cells' own indices are 2.142, 2.162, 2.136, and those cells' mean density is 6.615 g/cm³."]}, "run_times": ["r²SCAN response to a field in our DFT code, 3 runs (102 atoms): 28 to 29 s each on one H100."]}